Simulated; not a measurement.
{"step": "HCN* → CN* + H*", "face": "Rh(100)", "about": "Part of a network of reactions for the thermal atomic layer deposition of Rh on itself. The slab was cut from the crystal at rev-vdW-DF2's lattice (a = 3.811 Å), and is 7.6 Å thick, with its lowest 60% of atoms held. In rev-vdW-DF2 its surface energy is 14% above that of the lowest face that was tried, (111). In rev-vdW-DF2's tests of this slab with Cl, CO and an adatom, a finer k-mesh than the energies' moved an energy of adsorption by up to 0.01 eV (0.6%), a wider cell (where the site was the same) by 0.007 eV (0.4%), and more held layers by 0.02 eV (1.1%), where the percentages are of those energies' mean size.", "method": "Plane-wave PAW DFT in our DFT code. rev-vdW-DF2 made the structures and vibrations, from starts that learned potentials proposed, and r²SCAN+rVV10, optB88-vdW and RPBE are single points on those structures. optB88-vdW is close kin to rev-vdW-DF2, so their agreement shows little, and RPBE has no dispersion, so it binds large fragments too weakly. A star marks what is adsorbed. Each fragment is alone in its cell on a clean face, where a film that grows is crowded and rough. Energies are electronic, with no zero-point energy unless they say so. The slab is Rh80, with its lowest 48 atoms held, in a cell of 1.16 nm² by 22.5 Å, with a dipole correction. Its k-mesh is 2×2 shifted for structures and 3×3 for energies, which are extrapolated from a Gaussian smearing of 0.2 eV. Each energy had a search for lower electronic states. rev-vdW-DF2's also tested for a magnet, and the other methods have spin only where it found one. Wavenumbers are with the slab held still, so by the reduced mass the stretch of a bond to one of its atoms is too low, by up to about half where that atom is much the lighter. Reactants and products are each at their lowest found, and apart, from runs that aren't among those timed here. Free molecules and solids were relaxed in rev-vdW-DF2 too, in cells and meshes of their own, and each method has one cutoff for them and the slab. Atoms count as bonded within 1.22 times the sum of their covalent radii plus 0.1 Å, and hollows of different stacking aren't told apart.", "search": "The learned potential PET-MAD began 18 scans and 40 guesses with the bonds half made, and refined the lowest, which it also tried at 24 other places. Another learned potential climbed from 32 copies of the lowest tops. DFT tried 2 of the lowest paths, and a lower one may exist. Moves between sites and conformers are taken to be faster than the step. One calculator jumped between all these structures, which is the likely cause of any warning on its trajectory's energy.", "known_errors": ["Against 15 barriers of small molecules on Ru, Rh, Ir and NiAl, derived from measurements (three are those of functionals that match molecular beams, one of them RPBE), the mean absolute error was 0.41 eV (46% of the mean size) in rev-vdW-DF2, 0.50 (55%) in r²SCAN+rVV10, 0.35 (39%) in optB88-vdW and 0.16 (18%) in RPBE. On average rev-vdW-DF2 put the 7 from the gas 0.56 eV (77%) too low, the 5 splittings on the surface 0.29 eV (31%) too low and the 3 recombinations 0.28 eV (22%) too high. In rev-vdW-DF2, 29 differences between them of over 0.2 eV (0.87 on average) were 58% off, and 86% had the right sign. So rev-vdW-DF2 missed our pass mark (0.2 eV and 25%, with differences under 50% off and 85% right in sign). RPBE met it. Trends between faces are barely tested. No measured case had a halogen, a precursor or a large ligand, or was on Mo or a silicide.", "A random 162 steps were searched again on PET-MAD alone, about three times as hard and from another seed. In rev-vdW-DF2 its top was over 0.1 eV lower (about 14% of a typical barrier) in 24, and that much higher in 11. Only 10 of the lower ones were converged saddles that lead to the products, and those were at most 0.5 eV lower.", "As a test of the program alone, VASP made r²SCAN+rVV10 single points on the same structures for 1099 steps of smaller fragments without spin. Its barriers differed from our DFT code's by a mean 0.004 eV (0.6% of their mean size), and by at most 0.03."], "outcome": "The top is a saddle that was converged on DFT's forces, with a negative curvature along its mode. DFT relaxations from its two sides gave the structures before and after it. Those could stop at 0.05 eV/Å, so either may be a shelf and no true minimum.", "top_above_the_reactants_eV": {"rev-vdW-DF2": 0.63, "r²SCAN+rVV10": 0.55, "optB88-vdW": 0.67, "RPBE": 0.66, "range": "0.12 eV, 19% of their mean size (0.12 eV without RPBE)"}, "top_above_the_free_molecule_eV": {"rev-vdW-DF2": -1.57, "r²SCAN+rVV10": -1.91, "optB88-vdW": -1.4, "RPBE": -0.74, "range": "1.17 eV, 83% of their mean size (0.51 eV without RPBE)", "signs": "agree"}, "reaction_energy_eV": {"rev-vdW-DF2": -0.09, "r²SCAN+rVV10": -0.23, "optB88-vdW": -0.06, "RPBE": -0.06, "range": "0.17 eV, 155% of their mean size (0.17 eV without RPBE)", "signs": "agree"}, "rates": {"about": "By transition-state theory, at kT/h over the highest in free energy of the top and the two sides, with no tunnelling, diffusion or count of equivalent paths. Where two fragments meet, a constant is per site, and is to be multiplied by both coverages. The adsorbate's atoms vibrate harmonically on a rigid slab, with imaginary modes and those under 50 cm⁻¹ raised to that, which understates the entropy of what is loosely bound.", "°C": [200, 300, 400], "forward": {"rev-vdW-DF2_zero_point_change_to_the_top_eV": -0.13, "rev-vdW-DF2_prefactor_over_the_top_at_300_°C_per_s": "1.2e+13", "log10_rate_constant_per_s": {"rev-vdW-DF2": [7.7, 8.7, 9.4], "r²SCAN+rVV10": [8.5, 9.4, 10.0], "optB88-vdW": [7.3, 8.4, 9.1], "RPBE": [7.4, 8.5, 9.2], "range": [1.2, 1.0, 0.9], "range_without_RPBE": [1.2, 1.0, 0.9]}}, "backward": {"rev-vdW-DF2_zero_point_change_to_the_top_eV": -0.01, "rev-vdW-DF2_prefactor_over_the_top_at_300_°C_per_s": "4.8e+12", "log10_rate_constant_per_s": {"rev-vdW-DF2": [5.1, 6.4, 7.4], "r²SCAN+rVV10": [4.3, 5.8, 6.9], "optB88-vdW": [4.9, 6.3, 7.3], "RPBE": [5.1, 6.4, 7.4], "range": [0.8, 0.6, 0.5], "range_without_RPBE": [0.8, 0.6, 0.5]}}, "from_the_gas": {"about": "Of an ideal gas that is trapped at every collision, and then either leaves or takes this step, on 15 sites a nm².", "collisions_per_site_and_s_at_10_Pa": [16000.0, 14000.0, 13000.0], "log10_chance_per_collision": {"rev-vdW-DF2": [0.0, 0.0, 0.0], "r²SCAN+rVV10": [0.0, 0.0, 0.0], "optB88-vdW": [0.0, 0.0, 0.0], "RPBE": [0.0, 0.0, 0.0], "range": [0.0, 0.0, 0.0], "range_without_RPBE": [0.0, 0.0, 0.0]}}}, "in_rev-vdW-DF2": {"apart": {"HCN*": "C to 2 Rh; N to 2 Rh", "CN*": "C to 4 Rh; N to 2 Rh", "H*": "H to 2 Rh"}, "along_the_path": {"before": {"eV_against_the_top_on_the_structures_mesh": -0.61, "parting_C1–H2_Å": 1.1, "bonded": "C to 2 Rh; N to 2 Rh"}, "top": {"eV_against_the_top_on_the_structures_mesh": 0.0, "parting_C1–H2_Å": 1.5, "bonded": "C to 3 Rh; H to 1 Rh; N to 2 Rh"}, "after": {"eV_against_the_top_on_the_structures_mesh": -0.71, "parting_C1–H2_Å": 2.95, "bonded": "C to 4 Rh; H to 2 Rh; N to 2 Rh"}}, "at_the_top": {"bonds_to_the_slab_Å": {"C1–Rh(s)": [1.99, 2.0, 2.52], "H2–Rh(s)": [1.65], "N3–Rh(s)": [2.05, 2.08]}, "own_bonds_Å": {"C1–N3": 1.28}, "bader_charge_e": -0.6, "bader_charges_e": {"C1": 0.4, "H2": 0.03, "N3": -1.03}, "work_function_eV": {"clean": 5.37, "with_it": 5.45}, "d_band_centre_of_the_bonded_atoms_when_clean_eV": -1.69, "largest_move_of_a_slab_atom_Å": 0.2, "wavenumbers_cm-1": "765i 247 346 369 396 418 607 1355 1753", "structure_Å": "C1 0.00 0.00 1.16; H2 0.79 -1.13 1.77; N3 -1.24 0.05 1.49; Rh(s) -1.82 -1.37 0.09; Rh(s) 1.01 -1.40 0.16; Rh(s) 0.95 1.39 0.11; Rh(s) -1.81 1.43 0.10"}}, "notes": ["No barrier was sought between the gas and its adsorbed state."], "run_times": ["a search for a fragment's poses with the learned potential PET-MAD (83 atoms): 128 s on 16 vCPUs (Intel Xeon).", "a search for a step's saddles with the learned potential PET-MAD (83 atoms): 711 s on 16 vCPUs (AMD EPYC).", "rev-vdW-DF2 search for a saddle and its ends in our DFT code, with the learned potential PET-MAD choosing the steps (83 atoms): 1,036 s on 16 vCPUs (Intel Xeon).", "rev-vdW-DF2 relaxation of a slab in our DFT code (80 atoms): 67 s on 16 vCPUs (Intel Xeon).", "rev-vdW-DF2 single point on a slab in our DFT code, with a search for lower electronic states, 3 runs (80 to 83 atoms): 26 to 820 s each on 16 vCPUs (AMD EPYC, Intel Xeon).", "r²SCAN+rVV10 single point on a slab in our DFT code, with a search for lower electronic states, 2 runs (80 to 83 atoms): 309 to 320 s each on 16 vCPUs (Intel Xeon).", "optB88-vdW single point on a slab in our DFT code, with a search for lower electronic states, 2 runs (80 to 83 atoms): 77 to 98 s each on 16 vCPUs (AMD EPYC, Intel Xeon).", "RPBE single point on a slab in our DFT code, with a search for lower electronic states, 2 runs (80 to 83 atoms): 41 to 48 s each on 16 vCPUs (AMD EPYC, Intel Xeon).", "searches for saddles and their ends with a learned potential, and not DFT (83 atoms): 17 s on one shared H100.", "rev-vdW-DF2 force constants of an adsorbate by finite differences in our DFT code (83 atoms): 489 s on 16 vCPUs (Intel Xeon)."]}